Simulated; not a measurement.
{"formula": "Ag2NiVS4", "space_group": "P-42m", "property": "piezoelectric response", "method": {"name": "r²SCAN+U (U = 2.4 eV on Ni and 1 eV on V), from the Berry phases and stresses of strained cells, the Born charges and the vibrations at Γ, at 0 K, with those charges from Berry phases, and with the electronic permittivity in HSE06, in its magnetic order", "program": "dft", "known_error": "In our tests of r²SCAN on three crystals like wurtzite, d₃₃ was 2 to 20% from the measured one, and a soft crystal's coefficients, or those whose electrons' and atoms' parts largely cancel, can be much further off; none of those tests was on a magnet or was in r²SCAN+U."}, "notes": ["Perturbation theory here doesn't take r²SCAN with spin, so the electronic permittivity, on which k² and g rest in part, is HSE06's. In our tests HSE06's electronic permittivity was 5% below the measured one in MnO, and 7 to 25% below PBEsol+U's in four oxides.", "The coefficients are the independent ones of one domain, in Voigt's notation, with x along a and y in the plane of a and b. e is for a held strain, and d for a free crystal. Both change sign in the inverted crystal.", "The remaining notes are on the crystal's structure and ground state.", "r²SCAN's large moments can open a gap in a chalcogenide or pnictide of Fe, Co or Ni that is really a metal, as FeSe is, though a real gap may also be over twice as wide.", "r²SCAN can choose the wrong magnetic order, or give one to a crystal that really has none."], "caution": "Some of these results are doubtful; see the notes after them.", "values": {"largest_longitudinal_e_C_per_m2": 0.04, "largest_longitudinal_d_pC_per_N": 2.0, "largest_shear_d_pC_per_N": 4.6, "size_of_hydrostatic_d_pC_per_N": 0.0, "largest_longitudinal_g_mV_m_per_N": 37.5, "largest_thickness_coupling_k2_percent": 0.1, "largest_shear_thickness_coupling_k2_percent": 0.4, "largest_clamped_film_e31f_C_per_m2": 0.07, "largest_harvesting_figure_GPa": 0.09, "e_C_per_m2": {"e14": 0.04, "e36": 0.01}, "d_pC_per_N": {"d14": 4.6, "d36": 1.3}, "elastic_constants_GPa": {"C11": 56.0, "C12": 14.1, "C13": 13.9, "C33": 75.8, "C44": 9.2, "C66": 6.2}}, "structure": {"cell": {"a": 5.912, "c": 5.423}, "sites": [["Ag", "2e", 0.5, 0, 0], ["Ni", "1b", 0.5, 0.5, 0.5], ["V", "1d", 0.5, 0.5, 0], ["S", "4n", 0.2902, 0.2902, 0.2521]], "relaxed_in": "r²SCAN", "starting_structure": "a calculated one from the Open Quantum Materials Database"}, "ground_state": {"method": "r²SCAN", "program": "dft", "energy_above_hull_meV_per_atom": 26, "magnetic_order": "antiferromagnetic"}, "notes_on_the_results": {"notes": ["In r²SCAN the gap is under 0.3 eV, so the crystal was relaxed again in r²SCAN+U, with a U of 2.4 eV on Ni and 1 eV on V. These results are for that crystal, and the structure that is given is the one from which it began. The new cell is 1.9% larger, and its gap on the k-mesh is 0.89 eV.", "The longitudinal e is largest in size along (x, y, z) = (0.58, 0.58, 0.58), at +0.04 C/m². Of that, −0.15 comes from the electrons with the atoms held, and +0.19 from the atoms' shifts.", "A plate's most nearly longitudinal thickness vibration has a coupling k² of up to 0.1%, with the plate's normal along (x, y, z) = (0.60, 0.60, 0.53). Along it, the static permittivity with the cell held is 6.0, and the stiffness against stretching is 40 GPa. A shear thickness vibration's k² is up to 0.4%, with the normal along the lattice's [110]. Its motion is along (x, y, z) = (0.00, 0.00, 1.00), with an e of 0.04 C/m² in size and a stiffness at zero field of 9.2 GPa. The static permittivity along that normal is 5.3.", "In a film that its substrate holds in the plane, the transverse coefficient e₃₁,f, which is the charge on its faces for a stretch in the plane, is up to 0.07 C/m² in size, with the film's normal along (x, y, z) = (0.66, 0.66, 0.37). With that normal, e₃₁,f is −0.07 C/m² for a stretch along (x, y, z) = (−0.26, −0.26, 0.93), against −0.01 for one across that. Of the −0.07, +0.17 comes from the electrons with the atoms held, and −0.24 from the atoms' shifts, to which the vibration at 415 cm⁻¹ (49% S and 49% V, by kinetic energy) gives −0.18. The harvesting figure e₃₁,f²/ε is up to 0.09 GPa, with the normal along (x, y, z) = (0.66, 0.66, 0.35), where the film's relative permittivity is 5.6.", "In size, the largest longitudinal d is 2.0 pC/N, along (x, y, z) = (0.58, 0.58, 0.58). The largest voltage coefficient g of a plate with electrodes on its faces, which is d over the free crystal's permittivity, both along its normal, is 37.5 mV m/N, along (x, y, z) = (0.60, 0.60, 0.53). The largest shear coefficient of any cut is 4.6 pC/N in size, with the field along a, and the shear in the plane normal to the field. The crystal isn't polar, so an equal pressure on all sides gives no polarisation.", "No total e here reaches 0.1 C/m², and two programs' values can differ by 0.02 C/m², so e and the figures that follow from it are rough.", "A comparison in PBEsol, with a U of 6.2 eV on Ni and 2.4 eV on V, on the crystal relaxed again, gave no result. The electrons, or their response, did not reach self-consistency. That relaxation, and any run in PBEsol with phonons or Berry phases, count in this record's times, but not in its values.", "The remaining notes are on the crystal's structure and ground state.", "In its magnetic order, a distortion shifts atoms by up to 0.05 Å, which is averaged out in the structure that is given."]}, "run_times": {"this_property": ["r²SCAN+U single point, 3 runs (32 atoms, spin-polarised): from 20 s (3×3×3 k-mesh) to 34 s (64 k-points) on 16 vCPUs (AMD EPYC), summing to 82 s.", "r²SCAN+U search for the lowest filling of the orbitals (32 atoms, 4 k-points, spin-polarised, light settings): 4.2 min on 4 vCPUs (AMD EPYC).", "r²SCAN+U relaxation (32 atoms, 36 k-points, spin-polarised, 6 steps): 57 s on 16 vCPUs (AMD EPYC).", "r²SCAN+U single point with band energies, 2 runs (32 atoms, 64 k-points, spin-polarised): 48 s (bands at 13 k-points) and 1.7 min (bands at 42 k-points) on 16 vCPUs (AMD EPYC).", "r²SCAN+U finite-difference Γ-point phonons with their ground state (32 atoms, 36 k-points, spin-polarised): 23 min on 16 vCPUs (AMD EPYC).", "r²SCAN+U single point with Berry-phase polarisation, 25 runs (32 atoms, spin-polarised): from 50 s to 5.7 min (both of those: 100 k-points) on 16 vCPUs (AMD EPYC), summing to 73 min.", "HSE06 single point (32 atoms, 18 k-points, spin-polarised): 52 min on 16 vCPUs (AMD EPYC).", "HSE06 DFPT permittivity and Born charges with their ground state (32 atoms, 18 k-points, further k-points of its own for the field's response, spin-polarised): 25 min on 32 vCPUs (AMD EPYC).", "PBEsol+U single point, 2 runs (32 atoms, 3×3×3 k-mesh, spin-polarised): 38 to 52 s each on 4 vCPUs (AMD EPYC).", "PBEsol+U single point (32 atoms, 64 k-points, spin-polarised): 41 s on 16 vCPUs (AMD EPYC).", "PBEsol+U search for the lowest filling of the orbitals (32 atoms, 4 k-points, spin-polarised, light settings): 2.9 min on 4 vCPUs (AMD EPYC).", "PBEsol+U relaxation, 2 runs (32 atoms, spin-polarised): 48 s (64 k-points, 2 steps) and 57 s (36 k-points, 7 steps) on 16 vCPUs (AMD EPYC).", "PBEsol+U single point with band energies, 3 runs (32 atoms, 64 k-points, spin-polarised): from 43 s (bands at 7 k-points) to 1.7 min (bands at 42 k-points) on 16 vCPUs (AMD EPYC), summing to 3.4 min.", "PBEsol+U DFPT Γ-point phonons, permittivity and Born charges with their ground state, with its SCF unconverged, 2 runs (32 atoms, 36 k-points, spin-polarised): 93 min to 2.1 h each on 16 vCPUs (AMD EPYC).", "Together these used 115 vCPU-hours."]}}